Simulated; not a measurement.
{"formula": "LuNbO4", "space_group": "P2/c", "property": "spin–orbit splittings at the band edges", "method": {"name": "r²SCAN with spin–orbit coupling", "program": "dft", "known_error": "In our tests on 11 semiconductors with no atom heavier than tellurium, r²SCAN's split-off energies were typically 5% under the measured ones (in Carrier and Wei, arXiv:cond-mat/0403409), while its gaps are usually too narrow, and its spin splittings have had only one test against measurement (Sakano et al., arXiv:1205.3005)."}, "notes": ["The bands, and so the gap, were made self-consistent with spin–orbit coupling, with no atom moved.", "The crystal has an inversion, which with time reversal keeps every level twofold, so no band's spins are split.", "r²SCAN puts lutetium's filled 4f level too high, so it may form the valence top here or mix into it, where a real crystal's doesn't.", "Coordinates of k are in the reciprocal axes of the conventional cell.", "The remaining notes are on the crystal's structure and ground state.", "In a wide-gap oxide of Ti, V, Nb, Ta, Mo or W, the gap in r²SCAN is typically 0 to 15% below the measured edge of absorption, by our tests."], "values": {"r²SCAN_gap_without_the_coupling_eV": 3.84, "r²SCAN_gap_with_the_coupling_eV": 3.81, "valence_top_at": "Γ", "conduction_bottom_at": "near k = (0.35, 0.5, 0.29)", "valence_spin_splitting_meV": 0, "valence_spin_splitting_coefficient_α_eV_Å": 0, "conduction_spin_splitting_meV": 0, "conduction_spin_splitting_coefficient_α_eV_Å": 0}, "structure": {"cell": {"a": 5.051, "b": 5.358, "c": 5.246, "beta": 95.29}, "sites": [["Lu", "2e", 0, 0.2409, 0.25], ["Nb", "2f", 0.5, 0.7088, 0.25], ["O", "4g", 0.2503, 0.0744, 0.5891], ["O", "4g", 0.2605, 0.4403, 0.9799]], "relaxed_in": "r²SCAN", "starting_structure": "a calculated one from the Materials Project"}, "ground_state": {"method": "r²SCAN", "program": "dft", "energy_above_hull_meV_per_atom": 0, "magnetic_order": "none"}, "notes_on_the_results": {"notes": ["Without the coupling, neither edge is a threefold level that lies clear of the other bands, so no split-off energy is given."]}, "run_times": {"this_property": ["r²SCAN+SOC single point with band energies (12 atoms, 72 k-points, with a search for the band edges over many further k-points): 9 s on 16 vCPUs (AMD EPYC)."]}}